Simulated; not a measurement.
{"formula": "La3CuSiS7", "space_group": "P6_3", "property": "infrared spectrum", "method": {"name": "r²SCAN, from the harmonic vibrations at Γ and the Born charges", "program": "dft", "known_error": "In our tests of r²SCAN on 200 measured infrared and Raman lines of 41 crystals, half of the frequencies were within 1.6% and nine in ten within 7%, soft ones worst, but no intensity was compared with a measurement."}, "notes": ["By symmetry, the optical modes are 12E2, seen in Raman spectra alone; 11A + 11E1, seen in both Raman and infrared spectra; and 12B, seen in neither.", "Only a few kinds of bond are examined in naming a mode's motion, so it may also stretch others.", "The lines are at their harmonic, transverse frequencies. Stability away from Γ wasn't calculated. Intensities are areas, averaged over directions and for a mole of the formula as it's written. A relative one has the largest as 100, and is null where symmetry forbids the line. Brackets give the direction of the field that is absorbed. Only the main shares of the kinetic energy are given.", "The remaining notes are on the crystal's structure and ground state.", "r²SCAN puts Cu's and Ag's filled d levels too high, so such a compound's gap is typically 0.6 to 1.1 eV too narrow, and can close."], "values": {"infrared_active_lines": 22, "strongest_line_cm-1": 251, "its_intensity_km_per_mol": 1565, "total_intensity_km_per_mol": 5461, "highest_polar_longitudinal_frequency_cm-1": 560, "lines": [{"frequency_cm-1": 54, "symmetry": "A (∥ c)", "relative_intensity": 1, "raman_active": true, "kinetic_energy": "La 82%"}, {"frequency_cm-1": 73, "symmetry": "A (∥ c)", "relative_intensity": 2, "raman_active": true, "kinetic_energy": "Cu 76%"}, {"frequency_cm-1": 77, "symmetry": "E1 (⊥ c)", "relative_intensity": 0, "raman_active": true, "kinetic_energy": "La 90%"}, {"frequency_cm-1": 83, "symmetry": "E2", "relative_intensity": null, "raman_active": true, "kinetic_energy": "La 84%"}, {"frequency_cm-1": 87, "symmetry": "B", "relative_intensity": null, "raman_active": false, "kinetic_energy": "Cu 65%, La 25%"}, {"frequency_cm-1": 90, "symmetry": "E2", "relative_intensity": null, "raman_active": true, "kinetic_energy": "La 82%"}, {"frequency_cm-1": 90, "symmetry": "B", "relative_intensity": null, "raman_active": false, "kinetic_energy": "La 53%, Cu 33%"}, {"frequency_cm-1": 99, "symmetry": "B", "relative_intensity": null, "raman_active": false, "kinetic_energy": "La 89%"}, {"frequency_cm-1": 108, "symmetry": "E1 (⊥ c)", "relative_intensity": 3, "raman_active": true, "kinetic_energy": "La 66%, Cu 19%"}, {"frequency_cm-1": 112, "symmetry": "E2", "relative_intensity": null, "raman_active": true, "kinetic_energy": "Cu 44%, S 28%, La 26%"}, {"frequency_cm-1": 117, "symmetry": "E2", "relative_intensity": null, "raman_active": true, "kinetic_energy": "La 72%"}, {"frequency_cm-1": 126, "symmetry": "E1 (⊥ c)", "relative_intensity": 1, "raman_active": true, "kinetic_energy": "S 42%, Cu 36%"}, {"frequency_cm-1": 132, "symmetry": "A (∥ c)", "relative_intensity": 7, "raman_active": true, "kinetic_energy": "S 64%, La 24%"}, {"frequency_cm-1": 133, "symmetry": "B", "relative_intensity": null, "raman_active": false, "kinetic_energy": "La 86%"}, {"frequency_cm-1": 138, "symmetry": "E1 (⊥ c)", "relative_intensity": 50, "raman_active": true, "kinetic_energy": "S 43%, La 42%"}, {"frequency_cm-1": 142, "symmetry": "E2", "relative_intensity": null, "raman_active": true, "kinetic_energy": "S 59%, La 20%, Si 17%"}, {"frequency_cm-1": 158, "symmetry": "B", "relative_intensity": null, "raman_active": false, "kinetic_energy": "S 57%, La 35%"}, {"frequency_cm-1": 160, "symmetry": "A (∥ c)", "relative_intensity": 7, "raman_active": true, "kinetic_energy": "La 76%, S 22%"}, {"frequency_cm-1": 167, "symmetry": "E1 (⊥ c)", "relative_intensity": 3, "raman_active": true, "kinetic_energy": "S 90%"}, {"frequency_cm-1": 167, "symmetry": "E2", "relative_intensity": null, "raman_active": true, "kinetic_energy": "S 91%"}, {"frequency_cm-1": 174, "symmetry": "A (∥ c)", "relative_intensity": 47, "raman_active": true, "kinetic_energy": "S 63%, La 29%"}, {"frequency_cm-1": 180, "symmetry": "E1 (⊥ c)", "relative_intensity": 2, "raman_active": true, "kinetic_energy": "S 87%"}, {"frequency_cm-1": 200, "symmetry": "B", "relative_intensity": null, "raman_active": false, "kinetic_energy": "S 88%"}, {"frequency_cm-1": 205, "symmetry": "A (∥ c)", "relative_intensity": 0, "raman_active": true, "kinetic_energy": "S 85%"}, {"frequency_cm-1": 210, "symmetry": "E2", "relative_intensity": null, "raman_active": true, "kinetic_energy": "S 99%"}, {"frequency_cm-1": 218, "symmetry": "E2", "relative_intensity": null, "raman_active": true, "kinetic_energy": "S 91%"}, {"frequency_cm-1": 220, "symmetry": "E1 (⊥ c)", "relative_intensity": 6, "raman_active": true, "kinetic_energy": "S 92%"}, {"frequency_cm-1": 232, "symmetry": "A (∥ c)", "relative_intensity": 0, "raman_active": true, "kinetic_energy": "S 94%"}, {"frequency_cm-1": 236, "symmetry": "B", "relative_intensity": null, "raman_active": false, "kinetic_energy": "S 98%"}, {"frequency_cm-1": 251, "symmetry": "E1 (⊥ c)", "relative_intensity": 100, "raman_active": true, "kinetic_energy": "S 83%"}, {"frequency_cm-1": 253, "symmetry": "B", "relative_intensity": null, "raman_active": false, "kinetic_energy": "S 96%"}, {"frequency_cm-1": 260, "symmetry": "E2", "relative_intensity": null, "raman_active": true, "kinetic_energy": "S 90%"}, {"frequency_cm-1": 276, "symmetry": "E2", "relative_intensity": null, "raman_active": true, "kinetic_energy": "S 88%"}, {"frequency_cm-1": 278, "symmetry": "A (∥ c)", "relative_intensity": 6, "raman_active": true, "kinetic_energy": "S 86%"}, {"frequency_cm-1": 283, "symmetry": "B", "relative_intensity": null, "raman_active": false, "kinetic_energy": "S 97%", "motion": "stretches Cu–S"}, {"frequency_cm-1": 289, "symmetry": "B", "relative_intensity": null, "raman_active": false, "kinetic_energy": "S 87%"}, {"frequency_cm-1": 291, "symmetry": "E1 (⊥ c)", "relative_intensity": 0, "raman_active": true, "kinetic_energy": "S 93%"}, {"frequency_cm-1": 298, "symmetry": "A (∥ c)", "relative_intensity": 3, "raman_active": true, "kinetic_energy": "S 96%", "motion": "stretches Cu–S"}, {"frequency_cm-1": 310, "symmetry": "E2", "relative_intensity": null, "raman_active": true, "kinetic_energy": "S 80%, Cu 18%", "motion": "stretches Cu–S"}, {"frequency_cm-1": 311, "symmetry": "E1 (⊥ c)", "relative_intensity": 0, "raman_active": true, "kinetic_energy": "S 80%, Cu 19%", "motion": "stretches Cu–S"}, {"frequency_cm-1": 394, "symmetry": "B", "relative_intensity": null, "raman_active": false, "kinetic_energy": "S 99%"}, {"frequency_cm-1": 395, "symmetry": "A (∥ c)", "relative_intensity": 0, "raman_active": true, "kinetic_energy": "S 100%"}, {"frequency_cm-1": 493, "symmetry": "E1 (⊥ c)", "relative_intensity": 67, "raman_active": true, "kinetic_energy": "Si 63%, S 37%", "motion": "stretches Si–S"}, {"frequency_cm-1": 511, "symmetry": "E2", "relative_intensity": null, "raman_active": true, "kinetic_energy": "Si 62%, S 38%", "motion": "stretches Si–S"}, {"frequency_cm-1": 541, "symmetry": "A (∥ c)", "relative_intensity": 40, "raman_active": true, "kinetic_energy": "Si 62%, S 38%", "motion": "stretches Si–S"}, {"frequency_cm-1": 546, "symmetry": "B", "relative_intensity": null, "raman_active": false, "kinetic_energy": "Si 63%, S 36%", "motion": "stretches Si–S"}]}, "structure": {"cell": {"a": 10.358, "c": 5.851}, "sites": [["La", "6c", 0.1233, 0.3568, 0], ["Cu", "2a", 0, 0, 0.0223], ["Si", "2b", "1/3", "2/3", 0.4138], ["S", "2b", "1/3", "2/3", 0.7732], ["S", "6c", 0.0843, 0.2466, 0.5135], ["S", "6c", 0.1161, 0.5899, 0.2752]], "relaxed_in": "r²SCAN", "starting_structure": "a calculated one from the Materials Project"}, "ground_state": {"method": "r²SCAN", "program": "dft", "energy_above_hull_meV_per_atom": 0, "magnetic_order": "none"}, "notes_on_the_results": {"notes": ["The Born charges, as means over directions and each element's atoms, are 4.18 for La, 0.26 for Cu, 2.93 for Si and −2.25 for S. A line's dipole needn't follow from the mean Born charges, since their principal values run from 3.25 to 5.26 for La and from −2.87 to −1.49 for S."]}, "run_times": {"this_property": ["r²SCAN DFPT Γ-point phonons, permittivity and Born charges with their ground state (24 atoms, 45 k-points, further k-points of its own for the field's response): 2.7 min on 16 vCPUs (AMD EPYC)."]}}